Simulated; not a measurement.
{"formula": "Gd3MnAlS7", "space_group": "P6_3", "property": "lattice thermal conductivity", "of": {"temperature_K": 600}, "method": {"name": "the phonons' Boltzmann equation with three-phonon, four-phonon and isotope scattering but none by spins, and wave-like tunnelling between branches, on forces from r²SCAN", "program": "The DFT code, phono3py 4.13 and FourPhonon 1.3, with our own scripts for the force constants", "known_error": "In our test of r²SCAN near 300 K on 7 crystals with such strongly damped phonons, it was typically a factor of 1.4 from the measured value, and mostly too low. None of those was a metal or a magnet, or held hydrogen."}, "notes": ["The crystal is taken as perfectly ordered, and any mixing of its elements on one kind of site, as in a solid solution, would usually lower the conductivity, and greatly if their masses differ widely.", "The conductivity is a mean over directions, for the perfect lattice as it is at 0 K, whether or not that survives to this temperature.", "The force constants were fitted to the forces in 30 randomly displaced supercells, with Born charges found by perturbation theory with PBEsol+U, on the crystal as relaxed in that, with a U of 3.9 eV on Mn.", "The strongest bonds set the cubic forces' share, which says little of a loosely held atom.", "The carriers' medians are weighted by the heat that each mode carries, and that of the free path needn't be the product of the other two. These medians follow whichever modes still carry the heat, so more scattering can raise them.", "Branches are counted from the lowest at each wavevector.", "The phonons' mesh has 225 wavevectors, and a listed mode's share of the heat is that of all its equivalent wavevectors together. The modes nearest Γ also stand for the longer waves that the mesh misses, so their shares, and those of the lowest frequencies, depend on the mesh.", "Tunnelling between branches is in the conductivity, and is left out of the shares of the heat and of the medians.", "An element's sites are numbered in the order in which the structure lists them.", "The heat capacity and the diffusivity too are the vibrations' alone.", "Wavevectors q are in the reciprocal axes of the conventional cell.", "The remaining notes are on the crystal's structure and ground state.", "r²SCAN can choose the wrong magnetic order, or give one to a crystal that really has none."], "caution": "Some of these results are doubtful; see the notes after them.", "values": {"conductivity_W_per_m_K": 0.99, "conductivity_by_axis_W_per_m_K": {"a": 0.87, "b": 0.87, "c": 1.2}, "isotopically_pure_conductivity_W_per_m_K": 1.0, "conductivity_in_100_nm_grains_W_per_m_K": 0.83, "conductivity_by_axis_within_one_100_nm_grain_W_per_m_K": {"a": 0.74, "b": 0.74, "c": 1.0}, "frequency_below_which_heat_is_carried_in_100_nm_grains_cm-1": {"50%": 38, "90%": 96}, "percent_of_heat_by_the_lowest_three_branches_in_100_nm_grains": 78, "lattice_thermal_diffusivity_mm2_per_s": 0.52, "isochoric_heat_capacity_MJ_per_m3_K": 1.91, "heat_carriers": {"median_free_path_nm": 20, "median_speed_km_per_s": 2.3, "median_lifetime_ps": 7.5, "percent_of_heat_capacity_that_carries_half_the_heat": 0.46}, "frequency_below_which_heat_is_carried_cm-1": {"50%": 35, "90%": 76}, "percent_of_heat_by_frequency_cm-1": {"0 to 40": 62, "40 to 60": 23, "60 to 80": 6, "80 to 100": 2, "100 to 120": 1, "120 to 140": 1, "140 to 160": 1, "over 160": 4}, "percent_of_heat_by_branch": {"1": 31, "2": 26, "3": 25, "4": 3, "5": 1, "6": 1, "7 to 72": 13}, "modes_that_carry_the_most_heat": [{"branch": 3, "at": "q = (0, 0, 1/9)", "equivalent_wavevectors": 2, "frequency_cm-1": 27, "speed_km_per_s": 4.4, "lifetime_ps": 28, "percent_of_heat": 8.1}, {"branch": 1, "at": "q = (1/5, 0, 1/9)", "equivalent_wavevectors": 12, "frequency_cm-1": 24, "speed_km_per_s": 2.3, "lifetime_ps": 16, "percent_of_heat": 7.9}, {"branch": 3, "at": "q = (1/5, 0, 0)", "equivalent_wavevectors": 6, "frequency_cm-1": 35, "speed_km_per_s": 3.8, "lifetime_ps": 9.0, "percent_of_heat": 7.6}, {"branch": 3, "at": "q = (1/5, 0, 1/9)", "equivalent_wavevectors": 12, "frequency_cm-1": 45, "speed_km_per_s": 3.6, "lifetime_ps": 5.7, "percent_of_heat": 7.0}, {"branch": 2, "at": "q = (1/5, 0, 1/9)", "equivalent_wavevectors": 12, "frequency_cm-1": 27, "speed_km_per_s": 2.5, "lifetime_ps": 10, "percent_of_heat": 6.1}, {"branch": 2, "at": "q = (1/5, 0, 0)", "equivalent_wavevectors": 6, "frequency_cm-1": 22, "speed_km_per_s": 2.7, "lifetime_ps": 13, "percent_of_heat": 5.7}, {"branch": 1, "at": "q = (1/5, 0, 0)", "equivalent_wavevectors": 6, "frequency_cm-1": 21, "speed_km_per_s": 2.5, "lifetime_ps": 15, "percent_of_heat": 5.6}, {"branch": 1, "at": "q = (1/5, 0, 2/9)", "equivalent_wavevectors": 12, "frequency_cm-1": 35, "speed_km_per_s": 2.3, "lifetime_ps": 9.2, "percent_of_heat": 3.7}], "heat_capacity_weighted_anharmonic_linewidth_percent_of_frequency": 5.3, "cubic_forces_at_classical_thermal_displacements_percent_of_harmonic": 25, "four_phonon_percent_of_heat_carrying_phonons_scattering": 10, "tunnelling_percent_of_conductivity": 28}, "structure": {"cell": {"a": 9.764, "c": 6.155}, "sites": [["Gd", "6c", 0.1512, 0.3791, 0], ["Mn", "2a", 0, 0, 0.3169], ["Al", "2b", "1/3", "2/3", 0.423], ["S", "2b", "1/3", "2/3", 0.7856], ["S", "6c", 0.1016, 0.2407, 0.582], ["S", "6c", 0.0941, 0.5732, 0.27]], "relaxed_in": "r²SCAN", "starting_structure": "a calculated one from the Materials Project"}, "ground_state": {"method": "r²SCAN", "program": "dft", "energy_above_hull_meV_per_atom": 2, "magnetic_order": "antiferromagnetic"}, "notes_on_the_results": {"notes": ["The forces are those of the antiferromagnetic state that was calculated, at 0 K. Its spins then have less symmetry than the crystal, so the fit averages the force constants over their domains, and misses the harmonic forces by 0.5%. Heat that the spins carry is left out, and so is their scattering of phonons. That scattering would lower the lattice's part, above all where the spins are disordered. In our test at 300 K, MnF₂, MnO and MnTe, and NiO and Fe₂O₃ with a U, came out at 0.7 to 1.4 times their measured conductivities, but Cr₂O₃ at 3.4 times.", "The conductivity would be 8% higher without four-phonon scattering, and unchanged in the relaxation-time approximation.", "Our own correction for the longest sound waves, which phono3py's mesh samples poorly, gives 15% of the conductivity.", "The grains' walls are taken to scatter every phonon. The conductivity in grains includes 0.27 W/(m K) of tunnelling, which was calculated again with the walls' scattering added to the modes' widths. The values by axis within one grain include tunnelling.", "Tunnelling isn't calculated again for the mean values without four-phonon scattering and with one isotope of each element, but is held at 0.27 W/(m K).", "By the fitted force constants, the lowest optical mode at Γ is 49 cm⁻¹, moving the atoms mostly perpendicular to c, with 89% of its kinetic energy on Gd and 11% on S; and the lowest mode of the waves that double the cell, at M, is 43 cm⁻¹, moving the atoms mostly perpendicular to c, with 79% of its kinetic energy on Gd and 18% on S (10% on S3). A mode can be low because its atoms are heavy, so these shares needn't show which atom is held most loosely.", "At 600 K its phonons are strongly damped. Heat then also shifts their frequencies, which is left out, and can change the value by a third or more.", "A separate calculation of its harmonic spectrum, by frozen waves, found no imaginary mode at its own wavevectors.", "The remaining notes are on the crystal's structure and ground state.", "Without a U, the gap in r²SCAN of a compound with moments on an open d shell can be several times too narrow."]}, "run_times": {"this_property": ["Drawing of randomly displaced supercells: 2 s on 4 vCPUs (AMD EPYC).", "r²SCAN single point, 32 runs (spin-polarised): from 61 s (144 atoms, 2 k-points) to 4.1 min (144 atoms, 2×2×2 k-mesh) on 16 vCPUs (AMD EPYC), summing to 70 min.", "r²SCAN single point, 2 runs (240 atoms, 2×2×2 k-mesh, spin-polarised): 5.6 to 5.8 min each on 32 vCPUs (Intel Xeon).", "PBEsol+U single point, 2 runs (48 atoms, spin-polarised): 20 s (12 k-points) and 43 s (40 k-points) on 16 vCPUs (AMD EPYC).", "PBEsol+U relaxation (48 atoms, 12 k-points, spin-polarised, 7 steps): 47 s on 16 vCPUs (AMD EPYC).", "PBEsol+U single point with band energies, 3 runs (48 atoms, 40 k-points, spin-polarised): from 79 s (bands at 18 k-points) to 2.4 min (bands at 45 k-points) on 16 vCPUs (AMD EPYC), summing to 5.9 min.", "PBEsol+U DFPT permittivity and Born charges with their ground state (48 atoms, 30 k-points, further k-points of its own for the field's response, spin-polarised): 4.5 min on 16 vCPUs (AMD EPYC).", "phono3py and FourPhonon, phonon Boltzmann transport with three-phonon scattering and randomly sampled four-phonon processes, after a fit of force constants to given forces (24 atoms, 225 three-phonon q-points): 3.3 min on 16 vCPUs (AMD EPYC).", "Together these used 29 vCPU-hours."]}}